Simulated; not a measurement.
{"formula": "C14H26AuF6N10Ni2O4P", "space_group": "P-1", "property": "refractive index and optical absorption", "method": {"name": "r²SCAN+rVV10 by independent particles, moved to HSE06's gap, without excitons, local fields, phonons or spin–orbit coupling", "program": "dft", "known_error": "We have no test on magnets, and in our tests on 54 other crystals with direct gaps over 1.2 eV, it missed the refractive index measured below the gap by 3% on average."}, "notes": ["In a magnet one shift for all transitions is crude, and those within an ion's own shell, which colour many such crystals, are missing. Local fields would lower the index and the absorption most for light polarised perpendicular to its chains. If p, d or f levels of Au form a band edge, spin–orbit coupling mixes them, which can brighten a weak or forbidden transition, though not one that parity forbids, and can shrink the spread between polarisations.", "The onsets share the error of HSE06's gap. In our tests on 44 magnetic insulators of 3d metals, HSE06 missed the measured gap, mostly an edge of absorption, by 0.7 eV on average, and was usually too wide.", "Coordinates of k are in the reciprocal axes of the conventional cell.", "The remaining notes are on the crystal's structure and ground state.", "Without a U, the gap in r²SCAN+rVV10 of a compound with moments on an open d shell can be several times too narrow.", "r²SCAN+rVV10 can choose the wrong magnetic order, or give one to a crystal that really has none."], "structure": {"cell": {"a": 7.02, "b": 7.044, "c": 14.215, "alpha": 77.53, "beta": 76.34, "gamma": 76.52}, "sites": [["Ni", "2i", 0.339, 0.3355, 0.1837], ["Au", "1a", 0, 0, 0], ["C", "2i", 0.096, 0.5572, 0.3397], ["C", "2i", 0.1315, 0.1079, 0.0811], ["C", "2i", 0.151, 0.149, 0.882], ["C", "2i", 0.2766, 0.653, 0.2918], ["C", "2i", 0.3763, 0.8332, 0.6925], ["C", "2i", 0.4055, 0.5837, 0.9994], ["C", "2i", 0.4608, 0.6303, 0.6639], ["P", "1b", 0, 0, 0.5], ["O", "2i", 0.2744, 0.5834, 0.0766], ["O", "2i", 0.3982, 0.7068, 0.9214], ["N", "2i", 0.0703, 0.4305, 0.2749], ["N", "2i", 0.2117, 0.1768, 0.1236], ["N", "2i", 0.241, 0.2375, 0.8149], ["N", "2i", 0.4468, 0.5019, 0.2564], ["N", "2i", 0.4631, 0.1007, 0.2798], ["H", "2i", 0.0222, 0.489, 0.7708], ["H", "2i", 0.0363, 0.3278, 0.6453], ["H", "2i", 0.006, 0.3162, 0.3154], ["H", "2i", 0.117, 0.464, 0.4098], ["H", "2i", 0.2443, 0.7643, 0.2282], ["H", "2i", 0.2554, 0.8242, 0.7568], ["H", "2i", 0.3119, 0.7257, 0.3444], ["H", "2i", 0.3171, 0.9365, 0.6324], ["H", "2i", 0.3614, 0.0621, 0.3408], ["H", "2i", 0.3461, 0.5675, 0.6476], ["H", "2i", 0.4244, 0.3557, 0.4027], ["H", "2i", 0.4475, 0.4271, 0.7899], ["H", "2i", 0.4783, 1.0215, 0.7522], ["F", "2i", 0.0402, 0.0089, 0.3823], ["F", "2i", 0.1424, 0.7838, 0.5117], ["F", "2i", 0.1912, 0.1025, 0.4863]], "relaxed_in": "r²SCAN+rVV10", "starting_structure": "a measured one from the Crystallography Open Database"}, "values": {"refractive_index_at_long_wavelengths": 1.59, "electronic_permittivity": 2.53, "refractive_index_at_589_nm": 1.61, "refractive_index_at_589_nm_by_polarisation": {"at 50° from b": 1.54, "at 40° from a": 1.64, "at 36° from c": 1.65}, "birefringence_at_long_wavelengths": 0.1, "birefringence_at_589_nm": 0.106, "abbe_number": 36, "onset_of_direct_absorption_at_1_per_μm_eV": 3.84, "onset_above_band_gap_eV": 0.0, "onset_of_direct_absorption_at_10_per_μm_eV": 3.89, "direct_absorption_at_589_nm_per_μm": 0, "efficiency_of_an_ideal_solar_cell_0.5_μm_thick_by_direct_absorption_percent": 0.2}, "ground_state": {"method": "r²SCAN+rVV10", "program": "dft", "energy_above_hull_meV_per_atom": 212, "magnetic_order": "antiferromagnetic"}, "notes_on_the_results": {"notes": ["Every transition is moved up by 1.59 eV, which makes the least direct gap 3.84 eV, as in HSE06. That is also its band gap.", "The transition across r²SCAN+rVV10's least direct gap, at the zone-boundary point k = (0.5, 0.5, 0), is weak: its Kane energy 2|p|²/m is 0.11 eV, as a mean over polarisations. No transition at that point up to 3.0 eV higher has a mean Kane energy of 1 eV. But absorption is strong just above that gap, so the transition across the least direct gap doesn't describe the edge.", "Some polarisation reaches 1 per μm at 3.84 eV, and at 4.37 eV all of them do, a spread of 0.52 eV. The first polarisation lies at 43° from b and the last at 28° from a, 18° apart. In between, the strongest absorption falls back to 0.03 per μm, at 4.17 eV.", "Up to 11 eV, the mean ε₂, smoothed by 0.1 eV, has 5 peaks, of which the lowest in energy and the most prominent are 0.29 at 4.5 eV, 0.59 at 5.1 eV, 2.2 at 7.9 eV and 2.7 at 9.9 eV.", "The remaining notes are on the crystal's structure and ground state.", "Its volume ends 6% smaller than in the measured structure from which it began. The calculation leaves out thermal and zero-point expansion."]}, "run_times": {"this_property": ["HSE06 single point with band energies (64 atoms, 18 k-points, bands at 7 k-points, spin-polarised): 2.1 min on 32 vCPUs (AMD EPYC).", "r²SCAN+rVV10 single point with independent-particle optics (64 atoms, 72 k-points, 296 bands, k·p interpolation between the k-points, spin-polarised): 7.2 min on 16 vCPUs (AMD EPYC).", "r²SCAN+rVV10 single point with independent-particle optics (64 atoms, 72 k-points, 1 k-point for the optics, 94 empty bands, spin-polarised): 6.4 min on 16 vCPUs (AMD EPYC).", "Together these used 4.7 vCPU-hours."]}}